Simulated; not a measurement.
{"material": "AlN with Zn on 4.17% of the cation sites and Ta on 2.08% of the cation sites, stress-free", "series": ["AlN with 2 X on cation sites and 1 Ta on cation sites, in a cell of 48 formula units, stress-free: the element X changes", "AlN with 2 Zn on cation sites and 1 X on cation sites, in a cell of 48 formula units, stress-free: the element X changes", "AlN with 2n Zn on cation sites and n Ta on cation sites, in a cell of 48 formula units, stress-free: the number n changes"], "method": "Plane-wave PAW DFT in our DFT code, with static nuclei, in a neutral periodic cell of 48 formula units, Al45Zn2TaN48. Structures were searched with the learned potential PET-MAD, which also proposed the steps, and relaxed on r²SCAN+rVV10's forces at the k-point (¼, ¼, ¼). Values in r²SCAN, PBEsol and LDA are each relaxed again in that functional, on its own lattice, and HSE06's are single points on the r²SCAN+rVV10 structures. Energies, gaps and charges are taken on four k-points that include Γ, after a search for lower electronic states, which also tries spin in the main method, and in the others if the gap is narrow. A gap is between the last filled and the first empty level there, a defect's included. The smooth cutoff is centred at 570 eV, or 510 eV in HSE06. The cell's size and c/a are free, and it keeps its hexagonal or cubic shape. The cations are in one fixed quasi-random arrangement. Coordinations are Hoppe's effective ones, with their weighted bond lengths. The layered structure is the wurtzite's own cell, relaxed with each column's mean buckling held at zero, so it needn't be a minimum. Rock salt and zinc blende have a quasi-random arrangement of their own. Two cells' levels are lined up by the mean electrostatic potential at their N atoms. There is no vibrational, surface or interface energy.", "known_errors": ["The checks against measurements give mean differences, for r²SCAN+rVV10 unless another method is named. Our marks were set beforehand. A value's is in brackets, and changes between compositions or stresses have to be within 50% of their size, with 80% going the right way.", "The lattice constant a, against AlScN and GaScN films: 0.8% off on 13 values (mark 1%); the changes are 31% off; 9 of 9 go the right way. This met our marks.", "The ratio c/a, against AlScN, AlBN, GaScN and ZnMgO films: 0.9% off on 20 values (mark 1.5%); the changes are 33% off; 12 of 12 go the right way. This met our marks.", "The HSE06 gap, against AlScN, AlBN, AlYN and ZnMgO films: 12% off on 13 values (mark 10%); the changes are 39% off; 7 of 8 go the right way. This missed our marks.", "The dopant's share past which rock salt is lower than wurtzite, against where it first appears in films: 33% off on 4 values (mark 25%). This missed our marks. It's 49% against 35 to 40% in AlScN, 37% against 58% in ZnMgO, and 19% against 30% in AlCrN.", "Other dopants weren't checked, nor the effects of vacancies or strain.", "VASP's r²SCAN+rVV10 differs by 1% on 7 energies (of 339 meV per formula unit on average).", "In undoped crystals, on 33 energies (of 350 meV per formula unit on average), the differences from the RPA are 3% for r²SCAN+rVV10, 5% for r²SCAN, 9% for PBEsol, 6% for LDA and 4% for HSE06.", "A doped cell's stress-free phases are searched twice, the second time harder. So a lower form may remain.", "Another quasi-random arrangement of the dopants changed 36 energies between phases by 5% on average, and 27 meV per formula unit at most."], "energy_over_the_wurtzite_phase_meV_per_formula_unit": {"layered hexagonal (held flat)": {"r²SCAN+rVV10": 208.5, "r²SCAN": 218.6, "PBEsol": 176.1, "LDA": 173.4, "HSE06": 206.3, "methods_agree_on_the_sign": "yes"}, "rock salt": {"r²SCAN+rVV10": 309.8, "r²SCAN": 352.1, "PBEsol": 220.9, "LDA": 208.2, "HSE06": 301.5, "methods_agree_on_the_sign": "yes"}, "zinc blende": {"r²SCAN+rVV10": 57.0, "r²SCAN": 57.3, "PBEsol": 52.5, "LDA": 53.4, "HSE06": 61.9, "methods_agree_on_the_sign": "yes"}}, "lowest_of_these": {"r²SCAN+rVV10": "wurtzite", "r²SCAN": "wurtzite", "PBEsol": "wurtzite", "LDA": "wurtzite", "HSE06": "wurtzite"}, "changes": {"from": "AlN, stress-free", "the layered hexagonal (held flat) phase's energy over the wurtzite phase's, in meV per formula unit": {"r²SCAN+rVV10": -8.9, "r²SCAN": -8.8, "PBEsol": -8.6, "LDA": -7.8, "HSE06": -9.6, "methods_agree_on_the_sign": "yes"}, "the rock salt phase's energy over the wurtzite phase's, in meV per formula unit": {"r²SCAN+rVV10": 8.9, "r²SCAN": 9.9, "PBEsol": 12.2, "LDA": 14.2, "HSE06": 11.1, "methods_agree_on_the_sign": "yes"}, "the zinc blende phase's energy over the wurtzite phase's, in meV per formula unit": {"r²SCAN+rVV10": 9.1, "r²SCAN": 9.0, "PBEsol": 8.0, "LDA": 8.3, "HSE06": 9.6, "methods_agree_on_the_sign": "yes"}, "the wurtzite phase's gap, in eV": {"r²SCAN+rVV10": -1.64, "r²SCAN": -1.64, "PBEsol": -1.26, "LDA": -1.6, "HSE06": -1.44, "methods_agree_on_the_sign": "yes"}, "the wurtzite phase's last filled and first empty levels, in eV": {"HSE06": [0.46, -0.98]}}, "phases": {"wurtzite": {"search": "PET-MAD relaxed 51 starts, of which 51 kept this phase, and r²SCAN+rVV10 refined 2.", "r²SCAN+rVV10": {"a_A": 3.118, "c_A": 4.989, "c_over_a": 1.6, "mean_u": 0.3819, "least_and_most_buckling_of_a_column_A": [0.53, 0.62], "volume_per_cation_site_A3": 21.01, "by_element": {"Al": {"coordination": 4.0, "bond_A": 1.889, "bader_charge_e": 2.5}, "Zn": {"coordination": 4.0, "bond_A": 2.022, "bader_charge_e": 1.09}, "Ta": {"coordination": 4.0, "bond_A": 1.939, "bader_charge_e": 2.53}, "N": {"coordination": 4.0, "bond_A": 1.895, "bader_charge_e": -2.44}}}, "r²SCAN": {"a_A": 3.122, "c_A": 4.997}, "PBEsol": {"a_A": 3.127, "c_A": 4.998}, "LDA": {"a_A": 3.102, "c_A": 4.96}, "gap_eV": {"r²SCAN+rVV10": 3.25, "r²SCAN": 3.26, "PBEsol": 2.85, "LDA": 2.82, "HSE06": 4.19}}, "layered hexagonal (held flat)": {"r²SCAN+rVV10": {"a_A": 3.301, "c_A": 4.173, "c_over_a": 1.264, "mean_u": 0.5, "least_and_most_buckling_of_a_column_A": [0.0, 0.0], "volume_per_cation_site_A3": 19.69, "by_element": {"Al": {"coordination": 4.6, "bond_A": 1.945, "bader_charge_e": 2.53}, "Zn": {"coordination": 4.7, "bond_A": 2.062, "bader_charge_e": 1.16}, "Ta": {"coordination": 4.7, "bond_A": 1.989, "bader_charge_e": 2.57}, "N": {"coordination": 4.6, "bond_A": 1.95, "bader_charge_e": -2.47}}}, "r²SCAN": {"a_A": 3.304, "c_A": 4.18}, "PBEsol": {"a_A": 3.312, "c_A": 4.181}, "LDA": {"a_A": 3.286, "c_A": 4.141}, "gap_eV": {"r²SCAN+rVV10": 2.49, "r²SCAN": 2.5, "PBEsol": 2.13, "LDA": 2.11, "HSE06": 3.34}, "last_filled_and_first_empty_levels'_shifts_from_the_wurtzite_phase_eV": {"HSE06": [0.84, -0.01]}}, "rock salt": {"search": "PET-MAD relaxed 51 starts, of which 51 kept this phase, and r²SCAN+rVV10 refined 2.", "r²SCAN+rVV10": {"a_A": 4.06, "volume_per_cation_site_A3": 16.73, "by_element": {"Al": {"coordination": 5.9, "bond_A": 2.023, "bader_charge_e": 2.54}, "Ta": {"coordination": 6.0, "bond_A": 2.057, "bader_charge_e": 2.68}, "Zn": {"coordination": 6.0, "bond_A": 2.126, "bader_charge_e": 1.22}, "N": {"coordination": 5.9, "bond_A": 2.027, "bader_charge_e": -2.49}}}, "r²SCAN": {"a_A": 4.065}, "PBEsol": {"a_A": 4.07}, "LDA": {"a_A": 4.036}, "gap_eV": {"r²SCAN+rVV10": 2.37, "r²SCAN": 2.39, "PBEsol": 1.95, "LDA": 1.91, "HSE06": 3.24}, "last_filled_and_first_empty_levels'_shifts_from_the_wurtzite_phase_eV": {"HSE06": [0.68, -0.27]}}, "zinc blende": {"search": "PET-MAD relaxed 51 starts, of which 51 kept this phase, and r²SCAN+rVV10 refined 2.", "r²SCAN+rVV10": {"a_A": 4.385, "volume_per_cation_site_A3": 21.08, "by_element": {"Al": {"coordination": 4.0, "bond_A": 1.89, "bader_charge_e": 2.49}, "Ta": {"coordination": 4.0, "bond_A": 1.937, "bader_charge_e": 2.5}, "Zn": {"coordination": 4.0, "bond_A": 2.017, "bader_charge_e": 1.07}, "N": {"coordination": 4.0, "bond_A": 1.895, "bader_charge_e": -2.43}}}, "r²SCAN": {"a_A": 4.39}, "PBEsol": {"a_A": 4.395}, "LDA": {"a_A": 4.36}, "gap_eV": {"r²SCAN+rVV10": 2.23, "r²SCAN": 2.27, "PBEsol": 1.75, "LDA": 1.75, "HSE06": 2.98}, "last_filled_and_first_empty_levels'_shifts_from_the_wurtzite_phase_eV": {"HSE06": [0.75, -0.46]}}}, "r²SCAN+rVV10_structure_of_the_wurtzite_phase": {"cell_A": [[9.355, 0.0, 0.0], [0.0, 10.802, 0.0], [0.0, 0.0, 9.978]], "fractional_positions": {"Al": "0.0008 0.0013 0.9994; 0.1670 0.2505 0.9987; 0.0017 0.1671 0.2502; 0.1661 0.4155 0.2507; 0.0024 0.0004 0.5004; 0.1680 0.2505 0.5000; 0.0010 0.1673 0.7491; 0.1678 0.4167 0.7493; 0.0005 0.4992 0.9989; 0.1664 0.7502 0.9989; 0.0064 0.6648 0.2525; 0.1664 0.9174 0.2509; 0.0000 0.4985 0.5022; 0.1660 0.7513 0.5012; 0.0013 0.6653 0.7492; 0.1665 0.9173 0.7511; 0.3324 0.0009 0.9969; 0.4998 0.2496 0.0000; 0.3318 0.1668 0.2502; 0.4943 0.4110 0.2502; 0.4986 0.2484 0.5006; 0.3342 0.1659 0.7499; 0.3332 0.4993 0.0002; 0.4967 0.7512 0.9920; 0.3266 0.6652 0.2521; 0.4978 0.9237 0.2521; 0.3324 0.4994 0.5012; 0.4946 0.7537 0.5043; 0.3312 0.6658 0.7489; 0.4995 0.9187 0.7506; 0.6670 0.0008 0.9992; 0.8335 0.2487 0.9987; 0.6667 0.1665 0.2505; 0.8390 0.4113 0.2519; 0.6661 0.0001 0.5010; 0.8335 0.2479 0.5008; 0.6654 0.1664 0.7490; 0.8341 0.4160 0.7495; 0.6663 0.4962 0.9927; 0.8368 0.7522 0.9923; 0.8358 0.9243 0.2527; 0.6672 0.4937 0.5054; 0.8388 0.7536 0.5045; 0.6675 0.6664 0.7503; 0.8343 0.9189 0.7496", "Zn": "0.3320 0.0015 0.5030; 0.4980 0.4151 0.7511", "Ta": "0.6666 0.6674 0.2460", "N": "0.0004 0.0015 0.1894; 0.1656 0.2509 0.1889; 0.0003 0.1669 0.4404; 0.1647 0.4178 0.4397; 0.0002 0.0008 0.6911; 0.1667 0.2503 0.6910; 0.0003 0.1670 0.9400; 0.1665 0.4173 0.9411; 0.9991 0.5005 0.1905; 0.1661 0.7497 0.1893; 0.9984 0.6650 0.4415; 0.1564 0.9110 0.4365; 0.0000 0.4993 0.6918; 0.1652 0.7511 0.6914; 0.0002 0.6660 0.9406; 0.1648 0.9158 0.9427; 0.3321 0.0001 0.1888; 0.5007 0.2473 0.1908; 0.3324 0.1769 0.4354; 0.5012 0.4180 0.4396; 0.3323 0.9986 0.7053; 0.5002 0.2398 0.6870; 0.3331 0.1679 0.9421; 0.4994 0.4165 0.9553; 0.3321 0.5008 0.1926; 0.4943 0.7515 0.1875; 0.3335 0.6675 0.4403; 0.5108 0.9110 0.4366; 0.3233 0.5053 0.6870; 0.5006 0.7498 0.6933; 0.3323 0.6664 0.9406; 0.5014 0.9166 0.9424; 0.6675 0.9995 0.1898; 0.8338 0.2487 0.1899; 0.6677 0.1660 0.4398; 0.8336 0.4153 0.4403; 0.6679 0.9987 0.6914; 0.8335 0.2496 0.6909; 0.6670 0.1664 0.9407; 0.8342 0.4159 0.9412; 0.6685 0.4959 0.1907; 0.8390 0.7534 0.1891; 0.6679 0.6660 0.4402; 0.8339 0.9170 0.4413; 0.6773 0.5056 0.6897; 0.8341 0.7514 0.6932; 0.6674 0.6669 0.9465; 0.8339 0.9176 0.9407"}}, "run_times": ["one phase's search with PET-MAD, and its r²SCAN+rVV10 relaxations in our DFT code, 6 runs (96 atoms): 115 to 472 s each on 8 vCPUs (AMD EPYC, Intel Xeon).", "one route's r²SCAN+rVV10 relaxations and elastic bands in our DFT code, with starts and steps from PET-MAD (96 atoms): 554 s on 8 vCPUs (Intel Xeon).", "r²SCAN+rVV10 single points in our DFT code, with a search for lower electronic states and Bader charges (96 atoms): 767 s on 8 vCPUs (Intel Xeon).", "the phases, bands and saddle relaxed again in r²SCAN, in our DFT code, with steps from PET-MAD (96 atoms): 908 s on 8 vCPUs (Intel Xeon).", "r²SCAN single points in our DFT code, with a search for lower electronic states (96 atoms): 465 s on 8 vCPUs (Intel Xeon).", "the phases, bands and saddle relaxed again in PBEsol, in our DFT code, with steps from PET-MAD (96 atoms): 525 s on 8 vCPUs (Intel Xeon).", "PBEsol single points in our DFT code, with a search for lower electronic states (96 atoms): 83 s on 8 vCPUs (Intel Xeon).", "the phases, bands and saddle relaxed again in LDA, in our DFT code, with steps from PET-MAD (96 atoms): 287 s on 8 vCPUs (Intel Xeon).", "LDA single points in our DFT code, with a search for lower electronic states (96 atoms): 96 s on 8 vCPUs (Intel Xeon).", "HSE06 single points in our DFT code, with a search for lower electronic states (96 atoms): 520 s on 16 vCPUs (AMD EPYC)."]}